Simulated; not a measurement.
{"formula": "Cu3ZnNi4O12", "space_group": "Im-3", "property": "optical response and colour of a metal", "method": {"name": "r²SCAN+U (U = 3 eV on Cu and 2.4 eV on Ni)", "program": "dft", "known_error": "In our tests on 21 metals, its reflectance near 633 nm missed the measured one by 4 percentage points in the median, but by 19 to 28 in copper, TiN and AuAl₂, and in an earlier test by 38 in VN."}, "notes": ["The spectrum is that of independent particles, without local fields or spin–orbit coupling. The free electrons' damping isn't calculated, but taken as 0.1 eV. The transitions between bands are smeared by 0.1 eV, and their lifetimes, which would smooth peaks and dips, are left out.", "A reflectance is a flat surface's at normal incidence, and the colour is that of its mirror reflection in daylight. They and ε are means over polarisations. The film is free-standing and has that mean ε, and the sunlight is AM1.5G. The sphere is far smaller than the wavelength, and a value for a range is a mean over photon energy. The dip is the lowest clear local minimum from 390 to 750 nm, and its place is only rough.", "These are the figures of the magnetic order that is given, and can change much with that order. The plasma energy and colour can be far off if the moments are false.", "The lowest plasmon is taken as the first energy at which ε₁ rises through zero with an ε₂ under 2, or under 5 if that zero is sharp. The strongest peak of energy loss can lie far higher.", "The remaining notes are on the crystal's structure and ground state.", "r²SCAN+U can choose the wrong magnetic order, or give one to a crystal that really has none."], "caution": "The crystal's structure or ground state is in some doubt; see the notes after the results.", "structure": {"cell": {"a": 7.114}, "sites": [["Cu", "6b", 0, 0.5, 0.5], ["Zn", "2a", 0, 0, 0], ["Ni", "8c", 0.25, 0.25, 0.25], ["O", "24g", 0, 0.1726, 0.3061]], "relaxed_in": "r²SCAN+U (U = 3 eV on Cu and 2.4 eV on Ni)", "starting_structure": "a calculated one from the Alexandria database"}, "values": {"unscreened_plasma_energy_of_free_electrons_eV": 2.6, "lowest_plasmon_eV": 7.28, "interband_onset_eV": null, "reflectance_percent": {"450 nm": 34, "550 nm": 29, "633 nm": 33, "650 nm": 34}, "permittivity_at_633_nm": {"ε1": 2.1, "ε2": 7.6}, "dip_in_reflectance": {"wavelength_nm": 520, "reflectance_percent": 27}, "interband_ε2": {"0.5 eV": 22, "0.75 eV": 20, "1 eV": 18, "1.25 eV": 11, "1.5 eV": 11, "2 eV": 7.4, "3 eV": 7.4, "5 eV": 4.6}, "colour_CIELAB": {"L*": 61, "a*": 7, "b*": -5, "C*": 9}, "sunlight_absorbed_by_an_opaque_piece_percent": 60, "daylight_through_a_10_nm_film_percent": 52, "absorption_of_a_small_sphere_in_water_um2_per_um3": {"400 to 700 nm": 19, "700 to 1350 nm": 11}, "mean_interband_ε2_from_800_to_2500_nm": 16}, "ground_state": {"method": "r²SCAN+U", "program": "dft", "energy_above_hull_meV_per_atom": 156, "magnetic_order": "ferromagnetic"}, "notes_on_the_results": {"notes": ["The mean ε₁ first rises through zero at 1.29 eV, but with an ε₂ of 11 that is too damped to count as a plasmon. The lowest zero that is sharp, or has little loss, is the plasmon at 7.28 eV.", "Up to 8 eV, the mean ε₂ of the transitions between bands has local peaks of 9.3 at 2.8 eV and 9.8 at 3.6 eV. It is already over 1 at 0.3 eV, the lowest energy that is looked at, so no onset is given. A clear window, in which it stays under 1 just above the plasmon, is looked for only where the plasmon lies under 5 eV.", "Between 0.5 and 5 eV, a small sphere of it in water absorbs with its most prominent peak at 2.20 eV, where its cross-section for each volume is 19 μm² per μm³ and ε is 2.7 + 6.7i. By 5 eV that cross-section has risen further, to 68. The sphere's plasmon needs ε₁ near −3.5 and a small ε₂.", "The remaining notes are on the crystal's structure and ground state.", "The crystal comes out as a metal with its U, which suits insulators: a U favours moments, and an order of charges or orbitals that would open a gap can be missed."]}, "run_times": {"this_property": ["r²SCAN+U single point with independent-particle optics (20 atoms, 8×8×8 k-mesh, 193 bands, k·p interpolation between the k-points, spin-polarised): 70 s on 16 vCPUs (Intel Xeon)."]}}